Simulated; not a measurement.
{"formula": "Ag7PaSe6", "space_group": "R3", "property": "electric field gradients and quadrupole couplings", "method": {"name": "r²SCAN", "program": "dft", "known_error": "In our tests on 74 crystals, 83 quadrupole couplings of various elements lay typically 10% from the measured ones, and within 25% four times in five, though small ones can be far off."}, "notes": ["The gradients are for atoms at rest. Vzz is the tensor's principal value of largest size. A site's number counts its element's sites in the structure's order. The gradients are calculated with harder PAW data than usual, which can change the gradients at elements other than Pa by about a tenth.", "Spin–orbit coupling is left out, which can move the gradients at and beside Pa. In our tests it moved some heavy elements' by next to nothing, and Bi's in Bi₂Se₃ by over half.", "The remaining notes are on the crystal's structure and ground state.", "Few compounds of Pa have been made, so a missing competing phase is likelier than usual.", "r²SCAN puts Cu's and Ag's filled d levels too high, so such a compound's gap is typically 0.6 to 1.1 eV too narrow, and can close."], "caution": "Some of these results are doubtful; see the notes after them.", "structure": {"cell": {"a": 7.481, "c": 20.793}, "sites": [["Ag", "3a", 0, 0, 0], ["Ag", "9b", -0.0002, 0.3742, 0.2389], ["Ag", "9b", -0.0015, 0.7446, 0.3069], ["Pa", "3a", 0, 0, 0.448], ["Se", "9b", 0.0032, 0.6462, 0.8487], ["Se", "9b", 0.0076, 0.3286, 0.3768]], "relaxed_in": "r²SCAN", "starting_structure": "a calculated one from the Alexandria database"}, "values": {"sites": {"Ag1": {"Vzz_1e21_V_per_m2": 8.66, "asymmetry": 0.0}, "Ag2": {"Vzz_1e21_V_per_m2": -6.59, "asymmetry": 0.68}, "Ag3": {"Vzz_1e21_V_per_m2": 11.1, "asymmetry": 0.12}, "Pa": {"Vzz_1e21_V_per_m2": 12.4, "asymmetry": 0.0, "Vzz_axis": "along c"}, "Se1": {"Vzz_1e21_V_per_m2": 10.7, "asymmetry": 0.75}, "Se2": {"Vzz_1e21_V_per_m2": 16.0, "asymmetry": 0.81}}}, "ground_state": {"method": "r²SCAN", "program": "dft", "energy_above_hull_meV_per_atom": 0, "magnetic_order": "none"}, "notes_on_the_results": {"notes": ["Where the asymmetry is near 1, Vzz's sign and axis say little."]}, "run_times": {"this_property": ["r²SCAN single point with electric field gradients (14 atoms, 5×5×5 k-mesh, 800 eV cutoff): 95 s on 4 vCPUs (AMD EPYC)."]}}